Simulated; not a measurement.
{"formula": "CaAlB3O7", "space_group": "Cmme", "property": "effective masses", "method": {"name": "r²SCAN without spin–orbit coupling or phonons, as the bare bands' conductivity masses, averaged over each edge's carriers at 300 K", "program": "The DFT code and BoltzTraP2 26.3.1", "known_error": "In our tests against HSE06 with spin–orbit coupling, r²SCAN's mean masses were 8% off for the electrons of 12 semiconductors and 13% off for the holes of nine, which were mostly too light."}, "notes": ["A carrier's mass is the harmonic mean over directions.", "The distance to the next band is the least at one k-point, among the states within 0.1 eV of the edge.", "The remaining notes are on the crystal's structure and ground state.", "The gap in r²SCAN is typically 20 to 30% too narrow, by our tests."], "values": {"electron_mass_mₑ": 0.97, "electron_masses_by_direction_mₑ": {"along c": 0.71, "along a": 1.0, "along b": 1.5}, "electron_density_of_states_mass_mₑ": 0.96, "effective_density_of_conduction_states_at_300_K_per_cm3": 2.4e+19, "conduction_bottom_at": "Γ", "distance_to_the_next_conduction_band_eV": 0.39, "hole_mass_mₑ": 2.6, "hole_masses_by_direction_mₑ": {"along a": 1.2, "along c": 4.8, "along b": 10}, "hole_density_of_states_mass_mₑ": 8.2, "effective_density_of_valence_states_at_300_K_per_cm3": 5.9e+20, "valence_top_at": "Γ", "distance_to_the_next_valence_band_eV": 0.06}, "structure": {"cell": {"a": 7.959, "b": 11.717, "c": 4.368}, "sites": [["Ca", "4e", 0.25, 0.25, 0], ["Al", "4c", 0, 0, 0], ["B", "4b", 0.25, 0, 0.5], ["B", "8m", 0, 0.1367, 0.4578], ["O", "4g", 0, 0.25, 0.329], ["O", "8m", 0, 0.1313, 0.7761], ["O", "16o", 0.1466, 0.073, 0.3]], "relaxed_in": "r²SCAN", "starting_structure": "a measured one from the Crystallography Open Database"}, "ground_state": {"method": "r²SCAN", "program": "dft", "energy_above_hull_meV_per_atom": 0, "magnetic_order": "none"}, "run_times": {"this_property": ["r²SCAN single point with band energies, 5 runs (24 atoms, 54 k-points): from 4 s (bands at 60 k-points) to 43 s (bands at 320 k-points) on 16 vCPUs, summing to 92 s.", "BoltzTraP2, band interpolation and Boltzmann transport (24 atoms, 7 bands, 559 irreducible k-points): 7 s on 4 vCPUs (Intel Xeon).", "Together these used 25 vCPU-minutes."]}}